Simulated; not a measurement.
{"formula": "ScMoGe", "space_group": "Pnma", "property": "electric field gradients and quadrupole couplings", "method": {"name": "r²SCAN", "program": "dft", "known_error": "In our tests on 74 crystals, 83 quadrupole couplings of various elements lay typically 10% from the measured ones, and within 25% four times in five, though small ones can be far off."}, "notes": ["The gradients are for atoms at rest. Vzz is the tensor's principal value of largest size. A coupling is the size of eQVzz/h, for the isotope's tabulated quadrupole moment Q (Stone, IAEA, INDC(NDS)-0833, 2021)."], "caution": "Some of these results are doubtful; see the notes after them.", "structure": {"cell": {"a": 7.077, "b": 3.567, "c": 8.305}, "sites": [["Sc", "4c", 0.05, 0.25, 0.1651], ["Mo", "4c", 0.1206, 0.25, 0.5555], ["Ge", "4c", 0.2491, 0.25, 0.8594]], "relaxed_in": "r²SCAN", "starting_structure": "a calculated one from the Open Quantum Materials Database"}, "values": {"sites": {"Sc": {"Vzz_1e21_V_per_m2": 1.29, "asymmetry": 0.46, "Vzz_axis": "at 46° to its shortest bond (to Ge)", "isotope": "45Sc", "quadrupole_coupling_size_MHz": 6.87, "highest_NQR_line_MHz": 1.44}, "Mo": {"Vzz_1e21_V_per_m2": 5.13, "asymmetry": 0.8, "isotope": "95Mo", "quadrupole_coupling_size_MHz": 2.73, "highest_NQR_line_MHz": 0.746}, "Ge": {"Vzz_1e21_V_per_m2": -4.39, "asymmetry": 0.15, "isotope": "73Ge", "quadrupole_coupling_size_MHz": 20.8, "highest_NQR_line_MHz": 3.46}}}, "ground_state": {"method": "r²SCAN", "program": "dft", "energy_above_hull_meV_per_atom": 0, "magnetic_order": "none"}, "notes_on_the_results": {"notes": ["At Mo and Ge, a coarser mesh of k-points may change the gradient by up to a quarter, or by 0.04 × 10²¹ V/m² where it is small.", "Where the asymmetry is near 1, Vzz's sign and axis say little."]}, "run_times": {"this_property": ["r²SCAN single point with electric field gradients (12 atoms, 910 k-points): 16 s on 16 vCPUs (AMD EPYC).", "r²SCAN single point with electric field gradients (12 atoms, 400 k-points): 32 s on 4 vCPUs (AMD EPYC).", "Together these used 6.4 vCPU-minutes."]}}